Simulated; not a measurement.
{"formula": "Rb4Pa3Si4O17", "space_group": "C2/m", "property": "band gap", "method": {"name": "HSE06, without phonons or spin–orbit coupling", "program": "dft", "known_error": "We have no test on such magnets, and in our tests on four magnetic dioxides of actinides HSE06 missed the measured gap by 0.3 eV on average."}, "notes": ["HSE06 with spin–orbit coupling isn't set up here for magnets.", "Spin–orbit coupling, which is left out, splits a partly filled f shell, and may change this gap markedly.", "Coordinates of k are in the reciprocal axes of the conventional cell.", "The remaining notes are on the crystal's structure and ground state.", "Few compounds of Pa have been made, so a missing competing phase is likelier than usual.", "A partly filled 5f shell has several states in r²SCAN, and a calculation can end in one that is up to 0.1 eV per atom above the lowest, with another gap and another ranking of the magnetic orders.", "r²SCAN can give a metal moments that are too large, or that the real one lacks, and can choose the wrong order."], "caution": "The crystal's structure or ground state is in some doubt; see the notes after the results.", "structure": {"cell": {"a": 11.611, "b": 7.563, "c": 11.843, "beta": 107.9}, "sites": [["Rb", "4i", 0.304, 0, 0.4803], ["Rb", "4i", 0.3448, 0, 0.0683], ["Pa", "2a", 0, 0, 0], ["Pa", "4i", 0.0535, 0, 0.6876], ["Si", "8j", 0.1589, 0.2952, 0.2357], ["O", "2c", 0, 0, 0.5], ["O", "4i", 0.1027, 0, 0.8757], ["O", "4i", 0.3912, 0, 0.7864], ["O", "8j", 0.0895, 0.2023, 0.3202], ["O", "8j", 0.1276, 0.2048, 0.1057], ["O", "8j", 0.1969, 0.2034, 0.6945]], "relaxed_in": "r²SCAN", "starting_structure": "a guess, made by putting other elements into another crystal's structure, and relaxing or resizing it with learned potentials"}, "values": {"band_gap_eV": 0.45, "gap_type": "direct", "valence_top_at": "zone-boundary point k = (1, 0, 0)", "conduction_bottom_at": "zone-boundary point k = (1, 0, 0)", "least_direct_gap_eV": 0.45, "band_gap_with_spin_orbit_eV": null, "sizes_of_the_largest_moments_within_atomic_spheres_μB": {"Pa": 0.69}}, "ground_state": {"method": "r²SCAN", "program": "dft", "energy_above_hull_meV_per_atom": 0, "band_gap_eV": 0.0, "band_gap_with_spin_orbit_eV": 0.0, "magnetic_order": "ferromagnetic", "kind_of_order_is_decided_in_this_method": false}, "notes_on_the_results": {"notes": ["Both edges belong to the majority spin.", "The valence bands are as high at a point near k = (0, 0.67, 0), to within 0.01 eV.", "The remaining notes are on the crystal's structure and ground state.", "The ground state's moments on protactinium are the spins alone, without the orbital moments that spin–orbit coupling brings. The real moments on protactinium, and their order, may be quite different, or they may vanish.", "The magnetic order is undecided, since the lowest states are too close to rank with confidence.", "The ground state's Fermi level lies less than 0.1 eV above a gap of about 3.5 eV, with 1 electron between them for every 28 atoms, and about 0.1 eV below a gap of about 0.6 eV, with 2 holes between them for every 28 atoms. A functional without exact exchange, or a high symmetry, can spread out a carrier that the real crystal traps. r²SCAN puts the filled 5f levels of protactinium too high and the empty ones too low, which can close a gap, and then makes its magnetic order unreliable. Such salts are usually insulators, so the real crystal may well have a gap."]}, "run_times": {"this_property": ["HSE06 single point with band energies, 3 runs (28 atoms, 36 k-points, spin-polarised): from 16 min (bands at 9 k-points) to 32 min (bands at 5 k-points) on 32 vCPUs (Intel Xeon), summing to 69 min.", "PBEsol+U single point, 2 runs (28 atoms, 9 k-points, spin-polarised): 38 to 57 s each on 4 vCPUs (Intel Xeon).", "PBEsol+U search for the lowest filling of the orbitals (28 atoms, 9 k-points, spin-polarised, light settings): 1.7 min on 4 vCPUs (Intel Xeon).", "Together these used 37 vCPU-hours."]}}